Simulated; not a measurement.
{"series": "Exchange of hydroxide, oxide or water for C₂H₂O₄, to give Ta(V) with 1 × oxalate, at a net charge of q", "what_changes": "the net charge q, by protons", "about": "These values are gathered from the members' own records, and the series may have further members that aren't given here. A pair of members is compared in the methods that have both. The methods disagree on it if two put it in opposite orders, each by more than any stated margin, and it's otherwise too close to tell if one is within that margin. Signs are counted likewise. A percentage is null where the mean size is within the margin. Agreement between methods doesn't show that they're right.", "quantities": [{"quantity": "log₁₀ K of exchange, with 12 outer waters", "methods_and_checks": ["Single points in def2-TZVPD and SMD water, with any CCSD(T) in a local approximation (DLPNO) and near its basis limit, on B3LYP-D4's structures and vibrations of the lowest forms that a learned potential proposed, at 25 °C. Any CCSD(T) has ωB97M-V's outer waters. All methods share their arrangements, which scatter by about 6 kJ/mol a solute, so small differences between members may be chance. We found too few measured constants of this sort to check it. As a rough guide, this is the check of our binding constants. Against 553 binding constants that were measured, or follow from measured constants, ωB97M-V's values with 12 outer waters were 2.5 powers of ten off on average (50% of their mean size), with a mean error of +1.8.", "The local approximation can err more for a metal's oxo ions than for other species. On seven such reactions it was within 0.04 eV of canonical CCSD(T) for four, and off by 1.0, 2.2 and 2.3 powers of ten for the rest, the last being for HMnO₄'s pKa with no outer waters, which it puts at −2.0 against the canonical −4.3 (about 50% off)."], "members": [{"member": "q = 0", "note": "[TaO(OH)₃(H₂O)₂] + C₂H₂O₄ ⇌ [Ta(C₂O₄)(OH)₃(H₂O)] + 2 H₂O.", "ωB97M-V": 6.2, "PBE0-D3(BJ)": 7.8, "r²SCAN-D4": 6.0}, {"member": "q = −1", "note": "[TaO(OH)₄(H₂O)]⁻ + C₂H₂O₄ ⇌ [Ta(C₂O₄)(OH)₄]⁻ + 2 H₂O.", "ωB97M-V": 13.7, "PBE0-D3(BJ)": 15.1, "r²SCAN-D4": 13.7}]}, {"quantity": "log₁₀ K of exchange, with no outer waters", "methods_and_checks": ["Single points in def2-TZVPD and SMD water, with any CCSD(T) in a local approximation (DLPNO) and near its basis limit, on B3LYP-D4's structures and vibrations of the lowest forms that a learned potential proposed, at 25 °C. Each species' form was chosen by ωB97M-V, allowing for outer waters, and so needn't be its lowest without them, or in another method. We found too few measured constants of this sort to check it. As a rough guide, this is the check of our binding constants. Against 553 binding constants that were measured, or follow from measured constants, ωB97M-V's values with no outer waters were 9.3 powers of ten off on average (185% of their mean size), with a mean error of +9.3.", "The local approximation can err more for a metal's oxo ions than for other species. On seven such reactions it was within 0.04 eV of canonical CCSD(T) for four, and off by 1.0, 2.2 and 2.3 powers of ten for the rest, the last being for HMnO₄'s pKa with no outer waters, which it puts at −2.0 against the canonical −4.3 (about 50% off)."], "members": [{"member": "q = 0", "note": "[TaO(OH)₃(H₂O)₂] + C₂H₂O₄ ⇌ [Ta(C₂O₄)(OH)₃(H₂O)] + 2 H₂O.", "ωB97M-V": 13.5, "PBE0-D3(BJ)": 13.6, "r²SCAN-D4": 13.2, "LC-ωPBE-D3(BJ)": 14.5}, {"member": "q = −1", "note": "[TaO(OH)₄(H₂O)]⁻ + C₂H₂O₄ ⇌ [Ta(C₂O₄)(OH)₄]⁻ + 2 H₂O.", "ωB97M-V": 18.3, "PBE0-D3(BJ)": 18.8, "r²SCAN-D4": 18.6, "LC-ωPBE-D3(BJ)": 19.4}]}, {"quantity": "the product's shortest bond from the centre to that ligand, in Å", "methods_and_checks": ["B3LYP-D4 in C-PCM water, with no outer waters. Each species' form was chosen by ωB97M-V, allowing for outer waters, and so needn't be its lowest without them, or in another method."], "members": [{"member": "q = 0", "note": "In [Ta(C₂O₄)(OH)₃(H₂O)].", "B3LYP-D4": 2.08}, {"member": "q = −1", "note": "In [Ta(C₂O₄)(OH)₄]⁻.", "B3LYP-D4": 2.127}]}]}